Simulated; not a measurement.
{"formula": "YbZrSi2O7", "space_group": "C2", "property": "relaxed structure and formation energy", "method": {"name": "r²SCAN", "program": "dft", "known_error": "On oxides and halides in our tests, it missed measured formation enthalpies by 0.07 eV per atom and volumes by 1% on average. Its competing phases and elements may have used any of our builds. Put on one zero, their energies agreed within 0.13 meV per atom in nine of ten, but about one magnetic run in fifty ended in another state."}, "notes": ["A learned potential took the relaxation's first steps, and DFT finished it. No distortion of lower symmetry was looked for, except any that an order of spins or orbitals brings, so the crystal may be unstable against one.", "The values with spin–orbit coupling rest on a further run, with no atom moved. All the others leave it out.", "The hull is built from a list of measured and predicted phases of these elements, in the same method. Most of those were relaxed by a learned potential and then loosely by DFT, which in a few left the potential's cell as it was.", "In our tests the cohesive energies of 22 transition metals missed by 0.4 eV per atom on average, and a compound carries its elements' errors in proportion.", "A label such as O1 counts that element's sites, in the structure's order.", "The formation energy is relative to fcc Yb, ω-Zr (lower in r²SCAN than its usual form), diamond Si and O₂ molecules.", "Our list of phases has no other structure of this formula, so none was compared.", "r²SCAN binds trivalent Yb too weakly, by about 0.6 eV for each Yb atom beyond its usual error, and divalent YbCl₂ by 0.4, in our tests against measurement.", "Its two gaps alone don't show whether spin–orbit coupling has inverted the bands.", "With spin–orbit coupling a gap in r²SCAN is usually too narrow, unless the bands are inverted, so it needn't be nearer the real one than the gap without."], "caution": "Some of these results are doubtful; see the notes after them.", "structure": {"cell": {"a": 6.833, "b": 8.719, "c": 4.713, "beta": 101.42}, "sites": [["Yb", "2a", 0, 0, 0], ["Zr", "2a", 0, 0.6115, 0], ["Si", "4c", 0.2137, 0.2894, 0.4165], ["O", "2b", 0, 0.2404, 0.5], ["O", "4c", 0.124, 0.7949, 0.2832], ["O", "4c", 0.1961, 0.4492, 0.2348], ["O", "4c", 0.237, 0.6492, 0.7873]], "relaxed_in": "r²SCAN", "before_relaxation": {"source": "a calculated one from the Alexandria database", "space_group": "C2", "cell": {"a": 6.902, "b": 8.84, "c": 4.77, "beta": 101.53}, "sites": [["Yb", "2a", 0, 0, 0], ["Zr", "2a", 0, 0.6138, 0], ["Si", "4c", 0.2127, 0.2913, 0.4151], ["O", "2b", 0, 0.2425, 0.5], ["O", "4c", 0.1242, 0.7961, 0.2853], ["O", "4c", 0.1943, 0.451, 0.2349], ["O", "4c", 0.2385, 0.6522, 0.7899]]}}, "values": {"formation_energy_eV_per_atom": -3.315, "energy_above_hull_meV_per_atom": 12, "cohesive_energy_eV_per_atom": 6.67, "band_gap_eV": 0.54, "gap_is_direct": true, "least_direct_gap_eV": 0.54, "density_g_per_cm3": 5.22, "volume_Å3_per_atom": 12.51, "magnetic_order": "none", "formation_energy_with_spin_orbit_eV_per_atom": -3.31, "band_gap_with_spin_orbit_eV": 0.26, "least_direct_gap_with_spin_orbit_eV": 0.28, "dimensions_of_bonding": 3, "is_polar": true, "nearest_neighbours_Å": {"Si–O": 1.62, "Zr–O": 2.09, "Yb–O": 2.28}, "neighbours": {"Yb": "8 O (4 at 2.28 to 2.29, 2 at 2.58 and 2 at 3.15 Å) [2 more O at 3.69 Å]", "Zr": "6 O (2 at 2.09, 2 at 2.11 and 2 at 2.15 Å) [ZrO₆ octahedron, angles 80 to 109°]", "Si": "4 O (1 at 1.62, 2 at 1.63 and 1 at 1.64 Å) [SiO₄ tetrahedron, angles 104 to 114°]", "O1": "2 Si at 1.64 Å (150° apart) and 2 Yb at 3.15 Å", "O2 and O4": "1 Si at 1.62 to 1.63 Å, 1 Zr at 2.09 to 2.15 Å and 1 Yb at 2.28 to 2.29 Å", "O3": "1 Si at 1.63 Å, 1 Zr at 2.11 Å (Si–O–Zr 146°) and 1 Yb at 2.58 Å"}, "shortest_distances_of_other_pairs_Å": {"Si–Si": 3.17, "Yb–Si": 3.35, "Yb–Zr": 3.39, "Zr–Si": 3.41}, "lowest_mixture_of_other_formulas": [{"formula": "ZrSiO4", "space_group": "I4_1/amd", "share_of_atoms": 0.545, "formation_energy_eV_per_atom": -3.422, "structure_is_from": "the Materials Project"}, {"formula": "Yb3SiO6", "space_group": "Cmc2_1", "share_of_atoms": 0.303, "formation_energy_eV_per_atom": -3.458, "structure_is_by_analogy": true}, {"formula": "SiO2", "space_group": "P3_221", "share_of_atoms": 0.136, "formation_energy_eV_per_atom": -3.021, "structure_is_from": "the Materials Project"}, {"formula": "Si", "share_of_atoms": 0.015}], "energy_above_that_mixture_meV_per_atom": 12}, "notes_on_the_results": {"notes": ["With a gap as narrow as this crystal's, r²SCAN can put the wrong valley lowest, as it does in Ge.", "Through its 8 O, Yb shares edges with 3 Zr and 2 Si, and corners with 2 Yb and 6 Si. Through its 6 O, Zr shares edges with 3 Yb, and corners with 6 Si. Through its 4 O, Si shares an edge with 1 Yb, and corners with 3 Yb, 3 Zr and 1 Si (Si–O–Si 150°).", "No moments survive from a start with parallel spins.", "The band gap is direct, at the zone-boundary point k = (0, 1, 0). The valence bands are as high at Γ, to within 0.01 eV. r²SCAN puts ytterbium's filled 4f states too high, so the real gap may be much wider than r²SCAN's. Here k is in the reciprocal axes of the conventional cell."]}, "run_times": {"relaxation_and_ground_state": ["The learned potential PET-MAD, first guess at the structure, which DFT may not use (11 atoms): 10 s on 4 vCPUs (AMD EPYC).", "r²SCAN single point, 3 runs (11 atoms): from 17 s (96 k-points) to 32 s (288 k-points) on 4 vCPUs (Intel Xeon), summing to 69 s.", "r²SCAN relaxation (11 atoms, 144 k-points, 7 steps): 15 s on 16 vCPUs (Intel Xeon).", "r²SCAN single point with band energies (11 atoms, 200 k-points, bands at 267 k-points): 14 s on 16 vCPUs (Intel Xeon).", "r²SCAN single point with band energies (11 atoms, 200 k-points, bands at 28 k-points): 35 s on 4 vCPUs (Intel Xeon).", "r²SCAN+SOC single point with band energies, 2 runs (11 atoms, 96 k-points): 9 s (with a search for the band edges over many further k-points) and 18 s (bands at 10 k-points) on 16 vCPUs.", "Together these used 23 vCPU-minutes."]}}